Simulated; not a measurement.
{"series": "Exchange of hydroxide, oxide or water for HF, to give Ta(V) with n × fluoride, at a net charge of 0", "what_changes": "the number of ligands, n", "about": "These values are gathered from the members' own records, and the series may have further members that aren't given here. A pair of members is compared in the methods that have both. The methods disagree on it if two put it in opposite orders, each by more than any stated margin, and it's otherwise too close to tell if one is within that margin. Signs are counted likewise. A percentage is null where the mean size is within the margin. Agreement between methods doesn't show that they're right.", "quantities": [{"quantity": "log₁₀ K of exchange, with 12 outer waters", "methods_and_checks": ["Single points in def2-TZVPD and SMD water, with any CCSD(T) in a local approximation (DLPNO) and near its basis limit, on B3LYP-D4's structures and vibrations of the lowest forms that a learned potential proposed, at 25 °C. Any CCSD(T) has ωB97M-V's outer waters. All methods share their arrangements, which scatter by about 6 kJ/mol a solute, so small differences between members may be chance. We found too few measured constants of this sort to check it. As a rough guide, this is the check of our binding constants. Against 553 binding constants that were measured, or follow from measured constants, ωB97M-V's values with 12 outer waters were 2.5 powers of ten off on average (50% of their mean size), with a mean error of +1.8.", "The local approximation can err more for a metal's oxo ions than for other species. On seven such reactions it was within 0.04 eV of canonical CCSD(T) for four, and off by 1.0, 2.2 and 2.3 powers of ten for the rest, the last being for HMnO₄'s pKa with no outer waters, which it puts at −2.0 against the canonical −4.3 (about 50% off)."], "members": [{"member": "n = 1", "note": "[TaO(OH)₃(H₂O)₂] + HF ⇌ [TaF(OH)₄(H₂O)] + H₂O.", "ωB97M-V": 6.5, "PBE0-D3(BJ)": 6.1, "r²SCAN-D4": 6.0}, {"member": "n = 2", "note": "[TaF(OH)₄(H₂O)] + HF ⇌ [TaF₂(OH)₃(H₂O)] + H₂O.", "ωB97M-V": 5.5, "PBE0-D3(BJ)": 4.2, "r²SCAN-D4": 3.7, "CCSD(T)": 5.2}, {"member": "n = 3", "note": "[TaF₂(OH)₃(H₂O)] + HF ⇌ [TaF₃(OH)₂(H₂O)] + H₂O.", "ωB97M-V": 3.7, "PBE0-D3(BJ)": 4.1, "r²SCAN-D4": 2.9, "CCSD(T)": 3.3}, {"member": "n = 4", "note": "[TaF₃(OH)₂(H₂O)] + HF ⇌ [TaF₄(OH)(H₂O)] + H₂O.", "ωB97M-V": 4.7, "PBE0-D3(BJ)": 4.4, "r²SCAN-D4": 4.2, "CCSD(T)": 4.7}, {"member": "n = 5", "note": "[TaF₄(OH)(H₂O)] + HF ⇌ [TaF₅(H₂O)₂].", "ωB97M-V": 0.3, "PBE0-D3(BJ)": -2.5, "r²SCAN-D4": -1.1, "CCSD(T)": -0.8}]}, {"quantity": "log₁₀ K of exchange, with no outer waters", "methods_and_checks": ["Single points in def2-TZVPD and SMD water, with any CCSD(T) in a local approximation (DLPNO) and near its basis limit, on B3LYP-D4's structures and vibrations of the lowest forms that a learned potential proposed, at 25 °C. Each species' form was chosen by ωB97M-V, allowing for outer waters, and so needn't be its lowest without them, or in another method. We found too few measured constants of this sort to check it. As a rough guide, this is the check of our binding constants. Against 553 binding constants that were measured, or follow from measured constants, ωB97M-V's values with no outer waters were 9.3 powers of ten off on average (185% of their mean size), with a mean error of +9.3.", "The local approximation can err more for a metal's oxo ions than for other species. On seven such reactions it was within 0.04 eV of canonical CCSD(T) for four, and off by 1.0, 2.2 and 2.3 powers of ten for the rest, the last being for HMnO₄'s pKa with no outer waters, which it puts at −2.0 against the canonical −4.3 (about 50% off)."], "members": [{"member": "n = 1", "note": "[TaO(OH)₃(H₂O)₂] + HF ⇌ [TaF(OH)₄(H₂O)] + H₂O.", "ωB97M-V": 11.1, "PBE0-D3(BJ)": 10.5, "r²SCAN-D4": 11.5, "LC-ωPBE-D3(BJ)": 11.8}, {"member": "n = 2", "note": "[TaF(OH)₄(H₂O)] + HF ⇌ [TaF₂(OH)₃(H₂O)] + H₂O.", "ωB97M-V": 8.9, "PBE0-D3(BJ)": 8.5, "r²SCAN-D4": 9.0, "LC-ωPBE-D3(BJ)": 9.3, "CCSD(T)": 8.6}, {"member": "n = 3", "note": "[TaF₂(OH)₃(H₂O)] + HF ⇌ [TaF₃(OH)₂(H₂O)] + H₂O.", "ωB97M-V": 6.0, "PBE0-D3(BJ)": 5.8, "r²SCAN-D4": 6.5, "LC-ωPBE-D3(BJ)": 6.4, "CCSD(T)": 5.7}, {"member": "n = 4", "note": "[TaF₃(OH)₂(H₂O)] + HF ⇌ [TaF₄(OH)(H₂O)] + H₂O.", "ωB97M-V": 8.5, "PBE0-D3(BJ)": 8.2, "r²SCAN-D4": 8.9, "LC-ωPBE-D3(BJ)": 8.9, "CCSD(T)": 8.4}, {"member": "n = 5", "note": "[TaF₄(OH)(H₂O)] + HF ⇌ [TaF₅(H₂O)₂].", "ωB97M-V": 0.6, "PBE0-D3(BJ)": -0.2, "r²SCAN-D4": 2.1, "LC-ωPBE-D3(BJ)": -0.5, "CCSD(T)": -0.5}]}, {"quantity": "the product's shortest bond from the centre to that ligand, in Å", "methods_and_checks": ["B3LYP-D4 in C-PCM water, with no outer waters. Each species' form was chosen by ωB97M-V, allowing for outer waters, and so needn't be its lowest without them, or in another method."], "members": [{"member": "n = 1", "note": "In [TaF(OH)₄(H₂O)].", "B3LYP-D4": 1.973}, {"member": "n = 2", "note": "In [TaF₂(OH)₃(H₂O)].", "B3LYP-D4": 1.953}, {"member": "n = 3", "note": "In [TaF₃(OH)₂(H₂O)].", "B3LYP-D4": 1.912}, {"member": "n = 4", "note": "In [TaF₄(OH)(H₂O)].", "B3LYP-D4": 1.922}, {"member": "n = 5", "note": "In [TaF₅(H₂O)₂].", "B3LYP-D4": 1.92}]}]}